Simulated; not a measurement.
{"formula": "ZnFeGaO4", "space_group": "Imma", "property": "phonon spectrum", "method": {"name": "harmonic phonons by finite displacements in r²SCAN+U", "program": "The DFT code for the forces and phonopy 4.13 for the interpolation, with our own scripts for the force constants and sums", "known_error": "In our tests of r²SCAN on magnetic insulators, mostly with a U, the highest optical frequency at Γ, without any longitudinal shift, was typically 1% from the measured one and at worst 35% (17 crystals), and the entropy, which lacks the spins' part, up to 22% too low (4)."}, "notes": ["The force constants are from frozen waves at 5 distinct wavevectors, on a superlattice that is at least 11 Å across.", "The LO–TO splitting is from Born charges and ε∞ found by perturbation theory with PBEsol+U, on the crystal as relaxed in PBEsol+U, with a U of 3.5 eV on Fe, so the longitudinal modes and the highest frequency are less sure than the rest.", "The sums over the modes are given whether or not the crystal survives to each temperature, and leave out anharmonicity, thermal expansion and the spins' part.", "An instability between the calculated wavevectors could be missed, as could a weak one to a uniform strain.", "The Debye temperature is that of a Debye spectrum with the same mean frequency, and can lie far from the usual one, which rests on the sound waves.", "The dispersion's lines are in the reciprocal axes of the conventional cell, and run from Γ up to the wave that doubles the primitive cell. A point with * is interpolated, which is least sure for the lowest branches, and can make a real mode imaginary. At ζ = 0 the longitudinal modes have their shift for that direction.", "Wavevectors q are in the reciprocal axes of the conventional cell.", "The remaining notes are on the crystal's structure and ground state.", "In our tests on oxides, the gap in r²SCAN with a U missed measured ones by 0.5 eV on average, and was about as often too wide as too narrow.", "r²SCAN+U can choose the wrong magnetic order, or give one to a crystal that really has none."], "structure": {"cell": {"a": 5.922, "b": 5.934, "c": 8.411}, "sites": [["Zn", "4e", 0, 0.25, 0.6242], ["Fe", "4a", 0, 0, 0], ["Ga", "4c", 0.25, 0.25, 0.25], ["O", "8h", 0, 0.0244, 0.2414], ["O", "8i", 0.2315, 0.25, 0.0135]], "relaxed_in": "r²SCAN+U (U = 2.5 eV on Fe)", "starting_structure": "a calculated one from the Materials Project"}, "values": {"has_imaginary_modes": false, "highest_frequency_cm-1": 683, "optical_frequencies_at_gamma_cm-1": [125, 128, 129, 168, 169, 173, 176, 180, 181, 216, 217, 323, 324, 324, 325, 327, 333, 358, 362, 363, 373, 385, 391, 396, 409, 416, 443, 454, 467, 518, 522, 531, 542, 544, 585, 589, 590, 662, 683], "frequencies_at_zone_boundary_cm-1": {"q = (1/2, 0, 1/2)": [91, 92, 119, 121, 122, 159, 161, 164, 192, 197, 202, 229, 233, 245, 262, 300, 310, 332, 342, 354, 365, 365, 368, 377, 387, 389, 430, 437, 476, 480, 482, 485, 499, 536, 538, 548, 568, 570, 613, 624, 662, 672], "q = (0, 1/2, 1/2)": [91, 92, 122, 124, 126, 157, 163, 163, 187, 194, 198, 234, 242, 247, 286, 296, 303, 328, 337, 350, 360, 376, 377, 381, 403, 403, 404, 413, 476, 490, 492, 494, 495, 536, 543, 548, 564, 570, 620, 626, 663, 665], "q = (0, 0, 1)": [115, 118, 120, 124, 162, 167, 167, 169, 178, 184, 221, 234, 235, 250, 258, 273, 316, 323, 342, 349, 350, 378, 378, 383, 390, 404, 430, 456, 466, 486, 516, 518, 530, 531, 534, 546, 546, 554, 615, 621, 641, 662], "q = (1/2, 1/2, 0)": [119, 119, 122, 122, 166, 166, 168, 168, 180, 180, 224, 224, 248, 248, 266, 266, 328, 328, 335, 335, 366, 366, 384, 384, 393, 393, 452, 452, 472, 472, 523, 523, 525, 525, 541, 541, 552, 552, 618, 618, 652, 652]}, "dispersion_cm-1": {"(ζ, 0, 0)": {"ζ = 0": [0, 0, 0, 125, 128, 129, 168, 171, 173, 176, 180, 181, 216, 217, 323, 324, 325, 327, 333, 338, 358, 362, 363, 373, 391, 396, 406, 416, 443, 454, 467, 492, 518, 522, 531, 542, 585, 589, 590, 631, 662, 683], "ζ = 1/2*": [79, 114, 126, 133, 141, 158, 160, 166, 177, 188, 202, 209, 223, 246, 294, 295, 306, 340, 344, 354, 355, 356, 378, 379, 382, 397, 438, 447, 453, 468, 486, 509, 510, 523, 528, 544, 573, 574, 604, 640, 644, 673], "ζ = 1": [115, 118, 120, 124, 162, 167, 167, 169, 178, 184, 221, 234, 235, 250, 258, 273, 316, 323, 342, 349, 350, 378, 378, 383, 390, 404, 430, 456, 466, 486, 516, 518, 530, 531, 534, 546, 546, 554, 615, 621, 641, 662]}, "(0, ζ, 0)": {"ζ = 0": [0, 0, 0, 125, 128, 129, 169, 169, 173, 176, 180, 181, 216, 217, 323, 324, 325, 327, 333, 336, 358, 363, 373, 385, 391, 396, 409, 416, 443, 454, 467, 502, 518, 522, 542, 544, 585, 589, 590, 620, 662, 683], "ζ = 1/2*": [87, 115, 129, 132, 139, 153, 163, 165, 176, 190, 196, 213, 232, 258, 289, 297, 313, 331, 347, 348, 359, 368, 379, 381, 390, 399, 416, 423, 475, 476, 483, 508, 518, 535, 536, 543, 566, 574, 610, 630, 653, 667], "ζ = 1": [115, 118, 120, 124, 162, 167, 167, 169, 178, 184, 221, 234, 235, 250, 258, 273, 316, 323, 342, 349, 350, 378, 378, 383, 390, 404, 430, 456, 466, 486, 516, 518, 530, 531, 534, 546, 546, 554, 615, 621, 641, 662]}, "(0, 0, ζ)": {"ζ = 0": [0, 0, 0, 125, 128, 129, 168, 169, 174, 176, 180, 181, 217, 217, 323, 324, 324, 325, 333, 340, 358, 362, 363, 385, 391, 396, 409, 413, 443, 454, 467, 502, 518, 522, 531, 544, 585, 589, 590, 623, 663, 683], "ζ = 1/2*": [72, 76, 126, 127, 132, 146, 158, 169, 173, 180, 191, 192, 208, 242, 309, 309, 324, 325, 338, 346, 355, 370, 387, 387, 390, 391, 408, 422, 468, 472, 487, 508, 518, 523, 529, 539, 577, 579, 602, 620, 655, 677], "ζ = 1": [115, 118, 120, 124, 162, 167, 167, 169, 178, 184, 221, 234, 235, 250, 258, 273, 316, 323, 342, 349, 350, 378, 378, 383, 390, 404, 430, 456, 466, 486, 516, 518, 530, 531, 534, 546, 546, 554, 615, 621, 641, 662]}}, "density_of_states": {"bin_width_cm-1": 40, "percent_of_modes": [0, 1, 3, 10, 11, 5, 4, 5, 9, 12, 4, 6, 7, 8, 4, 5, 5, 0]}, "mean_frequency_cm-1": 360, "mean_frequency_by_element_cm-1": {"Zn": 187, "Fe": 257, "Ga": 232, "O": 461}, "debye_temperature_of_the_mean_frequency_K": 691, "widest_gap_cm-1": 0, "zero_point_energy_meV_per_atom": 67.0, "vibrational_free_energy_meV_per_atom": {"50 K": 67, "100 K": 66, "200 K": 58, "298 K": 44, "600 K": -38, "1000 K": -201}, "vibrational_entropy_J_per_K_mol_atoms": {"50 K": 0.7, "100 K": 3.6, "200 K": 11.0, "298 K": 17.8, "600 K": 32.8, "1000 K": 45.0}, "isochoric_heat_capacity_J_per_K_mol_atoms": {"50 K": 2.0, "100 K": 6.8, "200 K": 14.8, "298 K": 19.1, "600 K": 23.2, "1000 K": 24.3}, "isochoric_specific_heat_at_298_K_J_per_g_K": 0.524, "mean_on_site_force_constant_N_per_m": {"Zn": 164, "Fe": 266, "Ga": 270, "O": 215}, "rms_displacement_along_one_axis_at_298_K_Å": {"Zn": 0.072, "Fe": 0.066, "Ga": 0.064, "O": 0.069}, "rms_displacement_along_one_axis_at_0_K_Å": {"Zn": 0.04, "Fe": 0.039, "Ga": 0.036, "O": 0.051}, "rms_displacement_by_axis_at_298_K_Å": {"Zn": {"a": 0.071, "b": 0.073, "c": 0.071}, "Fe": {"a": 0.07, "b": 0.062, "c": 0.066}, "Ga": {"a": 0.059, "b": 0.068, "c": 0.063}, "O": {"a": 0.068, "b": 0.069, "c": 0.069}}}, "ground_state": {"method": "r²SCAN+U", "program": "dft", "energy_above_hull_meV_per_atom": 7, "magnetic_order": "antiferromagnetic"}, "notes_on_the_results": {"notes": ["The optical frequencies at Γ are without the shift of the longitudinal modes, which takes none above the highest.", "The zone's boundary is listed only where a wave doubles the cell. The softest mode there has 36% of its kinetic energy on Fe, 22% on Zn, 21% on Ga and 20% on O, and moves the atoms mostly along b.", "The spectrum has no gap wider than 6 cm⁻¹.", "The forces are those of its calculated antiferromagnetic order at 0 K."]}, "run_times": {"this_property": ["r²SCAN+U single point, 66 runs (spin-polarised): from 18 s (28 atoms, 108 k-points) to 70 s (56 atoms, 54 k-points) on 16 vCPUs, summing to 50 min.", "PBEsol+U single point (28 atoms, 36 k-points, spin-polarised): 17 s on 4 vCPUs (AMD EPYC).", "PBEsol+U single point (28 atoms, 150 k-points, spin-polarised): 15 s on 16 vCPUs (AMD EPYC).", "PBEsol+U relaxation (28 atoms, 36 k-points, spin-polarised, 4 steps): 8 s on 16 vCPUs (AMD EPYC).", "PBEsol+U single point with band energies, 2 runs (28 atoms, 150 k-points, spin-polarised): 16 s (bands at 8 k-points) and 26 s (bands at 73 k-points) on 16 vCPUs (AMD EPYC).", "PBEsol+U DFPT permittivity and Born charges with their ground state (28 atoms, 72 k-points, further k-points of its own for the field's response, spin-polarised): 72 s on 16 vCPUs (AMD EPYC).", "phonopy, phonon spectrum and thermal properties from given force constants (14 atoms): 8 s on 4 vCPUs (AMD EPYC).", "phonopy, phonon density of states from given force constants (14 atoms): 4 s on 4 vCPUs (AMD EPYC).", "phonopy, phonon dispersion from given force constants (14 atoms): 2 s on 4 vCPUs (AMD EPYC).", "Together these used 14 vCPU-hours."]}}